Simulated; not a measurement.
{"formula": "In2Ga3Sn2", "space_group": "P-1", "property": "Mössbauer parameters", "of": {"nucleus": "119Sn"}, "method": {"name": "r²SCAN", "program": "dft", "known_error": "In our tests its isomer shifts missed 27 measured ones by 0.12 mm/s on average, and its splittings were typically a quarter off, and too large for tin(II)."}, "notes": ["The parameters are for atoms at rest. Velocities are for the γ ray of 23.87 keV. The splitting has the sign of eQVzz, for the excited level's tabulated quadrupole moment Q of −132 mb (Stone, IAEA, INDC(NDS)-0833, 2021).", "The isomer shift is against CaSnO₃ or SnO₂, from the density at the nucleus by a straight line that is fitted to the measured shifts of 27 sites. How well it ranks similar crystals hasn't been tested.", "Spin–orbit coupling is left out, which can move the gradients at and beside In and Sn. In our tests it moved some heavy elements' by next to nothing, and Bi's in Bi₂Se₃ by over half.", "The remaining notes are on the crystal's structure and ground state.", "r²SCAN puts grey tin, the reference for Sn, about 0.1 eV per atom too far below white tin, the metal (against the real difference in Mehl et al., arXiv:2010.07168). So a metal's formation energy can be about 0.1 eV too high for each Sn atom, as our fit to measured intermetallics also finds, with a wide scatter. That changes its energy above the hull only where elemental Sn is a competing phase."], "caution": "The crystal's structure or ground state is in some doubt; see the notes after the results.", "values": {"sites": {"Sn": {"isomer_shift_mm_per_s": 2.53, "quadrupole_splitting_mm_per_s": 0.37, "Vzz_1e21_V_per_m2": -4.46, "asymmetry": 0.17, "Vzz_axis": "at 44° to its shortest bond (to Ga)"}}}, "structure": {"cell": {"a": 4.631, "b": 6.51, "c": 6.024, "alpha": 93.82, "beta": 92.14, "gamma": 109.33}, "sites": [["In", "2i", 0.4659, 0.9292, 0.7234], ["Ga", "1a", 0, 0, 0], ["Ga", "2i", 0.1408, 0.3776, 0.2486], ["Sn", "2i", 0.2471, 0.3698, 0.7271]], "relaxed_in": "r²SCAN", "starting_structure": "a calculated one from the Alexandria database"}, "ground_state": {"method": "r²SCAN", "program": "dft", "energy_above_hull_meV_per_atom": 86, "magnetic_order": "none"}, "notes_on_the_results": {"notes": ["By Löwdin's projections, Sn's valence shell holds 1.44 s and 2.31 p electrons, of which the p orbital along the axis of Vzz holds 0.80 electrons, and the two across it 0.75 each on average. These counts move charge from anions to cations, so they compare only between sites with like neighbours, and to about 0.03 electron. In our tests an imbalance of under 0.2 electron followed the gradient poorly. In a few test crystals an s electron was worth about +3.6 mm/s of shift, and a p electron −0.4.", "The remaining notes are on the crystal's structure and ground state.", "The crystal's relaxation moved far from the starting structure."]}, "run_times": {"this_property": ["r²SCAN single point with electric field gradients, 2 runs (7 atoms): 24 s (1,260 k-points) and 38 s (2,640 k-points) on 16 vCPUs (AMD EPYC).", "r²SCAN single point (7 atoms, 616 k-points): 21 s on 16 vCPUs (AMD EPYC).", "Together these used 22 vCPU-minutes."]}}